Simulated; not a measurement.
{"formula": "MgNi2O3(O2)", "space_group": "Cmcm", "property": "magnetic moments under pressure", "method": {"name": "r²SCAN+U (U = 2.4 eV on Ni), from cells of slightly less and more volume with the shape and atoms relaxed, at 0 K", "program": "dft", "known_error": "In our tests of r²SCAN on three strongly magnetic metals, the net moment's fall with pressure was within 12% of the measured one in two of them, but three times too small in YFe₂, and in 29 crystals whose d ln m/d ln V was 1 or more, another meta-GGA found no magnetic order in half, and typically differed by a factor of two in the rest."}, "notes": ["The remaining notes are on the crystal's structure and ground state.", "The crystal's O₂ or O₃ groups have unpaired electrons, which r²SCAN+U spreads into a band. The superoxides of K, Rb and Cs are really insulators (Kováčik et al., 2012, arXiv:1206.1423), and this crystal may well be one too.", "r²SCAN+U can choose the wrong magnetic order, or give one to a crystal that really has none."], "caution": "The crystal's structure or ground state is in some doubt; see the notes after the results.", "values": {"log_moment_slope_with_log_volume": 0.24, "hydrostatic_bulk_modulus_GPa": 69.7}, "structure": {"cell": {"a": 3.842, "b": 10.576, "c": 10.377}, "sites": [["Mg", "4c", 0, 0.1022, 0.25], ["Ni", "8f", 0, 0.2604, 0.597], ["O", "4c", 0, 0.6402, 0.25], ["O", "8f", 0, 0.0914, 0.6857], ["O", "8f", 0, 0.208, 0.0804]], "relaxed_in": "r²SCAN+U (U = 2.4 eV on Ni)", "starting_structure": "a calculated one from the Alexandria database"}, "ground_state": {"method": "r²SCAN+U", "program": "dft", "energy_above_hull_meV_per_atom": 188, "magnetic_order": "antiferromagnetic", "kind_of_order_is_decided_in_this_method": false}, "notes_on_the_results": {"notes": ["With 2% less and more volume (steps of 0.02 in ln V), and the shape and atoms relaxed, in the same magnetic order, the pressure changes by +1.43 and −1.36 GPa, which is a bulk modulus of 69.7 GPa. Each 1% of volume changes a by 0.12%, b by 0.50% and c by 0.38%.", "The integral of the spin density's size, which is 0.56 μB per atom, changes by −0.47% when squeezed and by +0.49% when stretched, so d ln m/d ln V is 0.24.", "The remaining notes are on the crystal's structure and ground state.", "Another structure of this formula, one from the Materials Project in space group P2_1/m, lies 9 meV per atom below the crystal.", "The magnetic order is undecided, since the lowest states are too close to rank with confidence."]}, "run_times": {"this_property": ["r²SCAN+U relaxation in a fixed cell, 6 runs (32 atoms, 224 k-points, spin-polarised): from 46 s (2 steps) to 78 s (4 steps) on 16 vCPUs (AMD EPYC), summing to 7.1 min."]}}